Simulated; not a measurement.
{"formula": "AuCrTe2", "space_group": "R-3m", "property": "band gap and magnetic moments under pressure", "method": {"name": "r²SCAN+rVV10, from cells of slightly less and more volume with the shape and atoms relaxed, at 0 K", "program": "dft", "known_error": "In our tests of r²SCAN on nine mostly stiff crystals without moments, the gap's dE/d ln V was on average 1.0 eV from the measured one and its dE/dP 7 meV per GPa, though a soft crystal's error per GPa can be many times that, and those tests say nothing of a magnet's slopes."}, "notes": ["The remaining notes are on the crystal's structure and ground state.", "r²SCAN+rVV10 can choose the wrong magnetic order, or give one to a crystal that really has none."], "caution": "Some of these results are doubtful; see the notes after them.", "structure": {"cell": {"a": 4.002, "c": 24.02}, "sites": [["Au", "3a", 0, 0, 0], ["Cr", "3b", 0, 0, 0.5], ["Te", "6c", 0, 0, 0.1069]], "relaxed_in": "r²SCAN+rVV10", "starting_structure": "a calculated one from the Alexandria database"}, "values": {"gap_slope_with_pressure_meV_per_GPa": null, "gap_slope_with_log_volume_eV": null, "least_direct_gap_slope_with_log_volume_eV": null, "log_moment_slope_with_log_volume": 0.68, "hydrostatic_bulk_modulus_GPa": 47.1}, "ground_state": {"method": "r²SCAN+rVV10", "program": "dft", "energy_above_hull_meV_per_atom": 83, "band_gap_eV": 0.05, "band_gap_with_spin_orbit_eV": 0.0, "magnetic_order": "antiferromagnetic", "kind_of_order_is_decided_in_this_method": false}, "notes_on_the_results": {"notes": ["With 1% less and more volume (steps of 0.01 in ln V), and the shape and atoms relaxed, in the same magnetic order, the pressure changes by +0.48 and −0.46 GPa, which is a bulk modulus of 47.1 GPa. Each 1% of volume changes a by 0.48% and c by 0.04%.", "The r²SCAN+rVV10 gap falls under 0.05 eV, which counts as none, when squeezed, so no slope is given. From the squeezed cell to the stretched one, the conduction bands begin 0.029, 0.052 and 0.074 eV above the top of the valence bands.", "The integral of the spin density's size, which is 0.95 μB per atom, changes by −0.68% when squeezed and by +0.68% when stretched, so d ln m/d ln V is 0.68.", "Spin–orbit coupling closes the gap in r²SCAN+rVV10, so these values, which leave it out, may be far off.", "The remaining notes are on the crystal's structure and ground state.", "The magnetic order is undecided, since the lowest states are too close to rank with confidence.", "Calculated moments can open a gap as narrow as this crystal's in one that is really a metal, as r²SCAN's do in TaSe₂, though a real gap may also be wider."]}, "run_times": {"this_property": ["r²SCAN+rVV10 relaxation in a fixed cell, 5 runs (8 atoms, 400 k-points, spin-polarised): from 15 s (1 step) to 38 s (3 steps) on 16 vCPUs (AMD EPYC), summing to 1.9 min.", "r²SCAN+rVV10 single point with band energies, 3 runs (8 atoms, 400 k-points, spin-polarised): from 20 s (bands at 113 k-points) to 24 s (bands at 150 k-points) on 16 vCPUs (AMD EPYC), summing to 64 s.", "Together these used 47 vCPU-minutes."]}}